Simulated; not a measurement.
{"formula": "Mg3ZnO4", "space_group": "Pm-3m", "property": "surface energy and band edges", "of": {"face": "(3 1 0)", "terminations": ["MgZnO2, with Mg2O2 at 0.67 Å beneath it as cut", "Mg2O2, with MgZnO2 at 0.67 Å beneath it as cut"]}, "method": {"name": "r²SCAN on a slab, with HSE06 for the band edges that are marked so", "program": "dft", "known_error": "In our tests on ten faces, ionisation energies were on average 0.4 eV off in HSE06 and 0.8 in r²SCAN, and up to 1.1 and 1.7 too low (MgO), and seven faces' affinities 0.3 and 0.4 eV off on average, and up to 0.9 and 1.2; the surface energy is untested."}, "notes": ["The band edges are the crystal's own, and leave out the face's states in the gap, which either side may hold.", "The cut breaks 21.3 Mg–O (2.11 Å) and 7.1 Zn–O (2.11 Å) bonds per nm², for the two new faces together.", "The slab's two sides differ, so its energy and stress are their means, and any pair of numbers is in the order of the terminations.", "The slab is bare and stoichiometric. A learned potential (PET-OMat) chose its cut and starting positions, from which r²SCAN relaxed it, with its middle held. A reconstruction may have been missed.", "The remaining notes are on the crystal's structure and ground state.", "The gap in r²SCAN is typically 20 to 30% too narrow, by our tests."], "values": {"mean_surface_energy_J_per_m2": 1.47, "ionisation_energy_eV": [4.8, 4.48], "electron_affinity_eV": [1.75, 1.42], "ionisation_energy_hse06_eV": [5.53, 5.27], "electron_affinity_hse06_eV": [1.32, 1.06], "filled_surface_states_above_valence_top_eV": 0.14, "empty_surface_states_below_conduction_bottom_eV": 0.87, "mean_tensile_surface_stress_averaged_over_directions_N_per_m": 2.2, "outer_atoms_move_out_from_slab_middle_A": [{"Mg": -0.06, "O": 0.01, "Zn": -0.03}, {"Mg": -0.05, "O": 0.06}]}, "structure": {"cell": {"a": 4.223}, "sites": [["Mg", "3c", 0, 0.5, 0.5], ["Zn", "1a", 0, 0, 0], ["O", "1b", 0.5, 0.5, 0.5], ["O", "3d", 0.5, 0, 0]], "relaxed_in": "r²SCAN", "starting_structure": "a calculated one from the Materials Project", "slab": {"atoms": 96, "thickness_A": 16.0, "surface_cell": {"a": 4.22, "b": 13.35, "gamma": 90.0}}}, "ground_state": {"method": "r²SCAN", "program": "dft", "energy_above_hull_meV_per_atom": 22, "magnetic_order": "none"}, "notes_on_the_results": {"notes": ["Another cut of this face gives 1.47 J/m², as the mean of its two sides."]}, "run_times": {"this_property": ["The learned potential PET-OMat, first guess at the structure, which DFT may not use (8 atoms): 7 s on 4 vCPUs (Intel Xeon).", "The learned potential PET-OMat, screening and relaxations of candidate slabs, 2 runs (at most 128 atoms): 39 s (1 face) and 96 s (7 faces) on 16 vCPUs (AMD EPYC).", "r²SCAN single point, 12 runs: from 3 s (8 atoms, 150 k-points) to 4.0 min (96 atoms, 10 k-points, cell with vacuum) on 4 vCPUs, summing to 10 min.", "r²SCAN single point, 2 runs (96 atoms, 10 k-points, cell with vacuum): 46 to 53 s each on 16 vCPUs (AMD EPYC).", "r²SCAN relaxation in a fixed cell, 4 runs (cell with vacuum): from 24 s (24 atoms, 16 k-points, 5 steps) to 63 s (64 atoms, 8 k-points, 4 steps) on 4 vCPUs, summing to 3.0 min.", "r²SCAN relaxation in a fixed cell, 2 runs (96 atoms, 8 k-points, cell with vacuum, 5 steps): 58 s each on 16 vCPUs (AMD EPYC).", "r²SCAN single point with band energies, 2 runs: 3 s (8 atoms, 5×5×5 k-mesh, bands at 1 k-point) and 34 s (40 atoms, 25 k-points, bands at 23 k-points, cell with vacuum) on 4 vCPUs (AMD EPYC 9R45).", "r²SCAN single point with band energies, 2 runs (96 atoms, 10 k-points, bands at 21 k-points, cell with vacuum): 1.9 to 2.0 min each on 16 vCPUs (AMD EPYC).", "HSE06 single point with band energies (8 atoms, 5×5×5 k-mesh, bands at 1 k-point): 12 s on 16 vCPUs (Intel Xeon).", "HSE06 single point, 3 runs (cell with vacuum): from 37 s (24 atoms, 9 k-points) to 7.4 min (64 atoms, 3 k-points) on 16 vCPUs (AMD EPYC), summing to 14 min.", "Together these used 7.4 vCPU-hours.", "These runs were for 3 cuts of its faces together."]}}